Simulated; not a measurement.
{"formula": "Sc2VRh5B2", "space_group": "P4/mbm", "property": "Bader charges", "method": {"name": "r²SCAN, with Bader's analysis of the density", "program": "our DFT code", "known_error": "In our tests on over 100 crystals, our DFT code's and VASP's mean charges of an element differed by 0.01 e in the median, and by about 0.3 e at most, in perchlorates, where our DFT code's match a calculation with all the electrons."}, "notes": ["Sites are numbered by element in the order of the structure's list, and are given only where an element's atoms differ by 0.05 e or more.", "A Bader charge is not an oxidation state: in a salt it's usually smaller, and in an alloy it also counts how the atoms share the space.", "Our own script averages the atoms' charges, and gives any maximum of the density on a bond between two like atoms of a non-metal or metalloid to those atoms.", "Electrons between the atoms, as in an electride, count as an atom's unless the density has a maximum there.", "The remaining notes are on the crystal's structure and ground state.", "A non-collinear magnetic order, of which none was calculated, may be lower.", "r²SCAN can give a metal moments that are too large, or that the real one lacks, and can choose the wrong order."], "caution": "The crystal's structure or ground state is in some doubt; see the notes after the results.", "structure": {"cell": {"a": 9.313, "c": 3.055}, "sites": [["Sc", "4g", 0.1753, 0.6753, 0], ["V", "2a", 0, 0, 0], ["Rh", "2c", 0, 0.5, 0.5], ["Rh", "8j", 0.0712, 0.2185, 0.5], ["B", "4g", 0.377, 0.877, 0]], "relaxed_in": "r²SCAN", "starting_structure": "a calculated one from the Materials Cloud three-dimensional crystals database, as copied in the data set Massive Atomic Diversity"}, "values": {"mean_charges_e": {"Sc": 1.65, "V": 1.12, "Rh": -0.84, "B": -0.12}, "charges_of_unlike_sites_e": {"Rh1": -0.6, "Rh2": -0.9}, "mean_basin_volumes_Å3": {"Sc": 9.8, "V": 10.3, "Rh": 17.5, "B": 7.5}}, "ground_state": {"method": "r²SCAN", "program": "our DFT code", "energy_above_hull_meV_per_atom": 39, "magnetic_order": "antiferromagnetic"}, "notes_on_the_results": {"notes": ["The remaining notes are on the crystal's structure and ground state.", "In its magnetic order, a distortion shifts atoms by up to 0.07 Å, which is averaged out in the structure that is given."]}, "run_times": {"this_property": ["Our DFT code, r²SCAN single point with Bader charges (80 atoms, 96 k-points, spin-polarised): 4.6 min on 16 vCPUs (AMD EPYC)."]}}